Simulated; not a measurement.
{"formula": "LiPbUCl6", "space_group": "P-31c", "property": "refractive index and optical absorption", "method": {"name": "r²SCAN+U by independent particles, moved to HSE06's gap, without excitons, local fields, phonons or spin–orbit coupling", "program": "dft", "known_error": "In our test on PbTe, whose gap spin–orbit coupling nearly closes, this method falsely made it a solar cell of 28% efficiency."}, "notes": ["In a magnet one shift for all transitions is crude, and those within an ion's own shell, which colour many such crystals, are missing. With Pb and uranium, spin–orbit coupling could lower the edge by anything from almost nothing to about 1.2 eV, and no value from this spectrum is corrected for that. If p, d or f levels of Pb and uranium form a band edge, spin–orbit coupling mixes them, which can brighten a weak or forbidden transition, though not one that parity forbids. r²SCAN+U misplaces the f levels of uranium, so the transitions from or to them are unreliable.", "Spin–orbit coupling, which is left out, splits a partly filled f shell, and may change the gap and this spectrum markedly.", "The onsets share the error of HSE06's gap. We have no test on such magnets, and in our tests on four magnetic dioxides of actinides HSE06 missed the measured gap by 0.3 eV on average.", "The remaining notes are on the crystal's structure and ground state.", "The ground state's moments on uranium are the spins alone, without the orbital moments that spin–orbit coupling brings. The real moments on uranium, and their order, may be quite different, or they may vanish.", "In our tests on UO₂, CeO₂ and CeF₃, the gap in r²SCAN+U was about 1 to 3 eV too narrow (against the measured gaps in Chen and Kaltsoyannis, J. Phys. Chem. C 126, 11426, 2022; Lukens et al., Chemical Science, 2023; and Itoh et al., Journal of Luminescence, 2009).", "With spin–orbit coupling a gap in r²SCAN+U is usually too narrow, so it needn't be nearer the real one than the gap without.", "r²SCAN+U can choose the wrong magnetic order, or give one to a crystal that really has none."], "caution": "Some of these results are doubtful; see the notes after them.", "values": {"refractive_index_at_long_wavelengths": 1.89, "electronic_permittivity": 3.58, "refractive_index_at_589_nm": 1.98, "refractive_index_at_589_nm_by_polarisation": {"across c": 1.98, "along c": 1.97}, "birefringence_at_long_wavelengths": 0.013, "birefringence_at_589_nm": 0.01, "abbe_number": null, "onset_of_direct_absorption_at_1_per_μm_eV": 2.64, "onset_above_band_gap_eV": 0.05, "onset_of_direct_absorption_at_10_per_μm_eV": 2.84, "direct_absorption_at_589_nm_per_μm": 0, "efficiency_of_an_ideal_solar_cell_0.5_μm_thick_by_direct_absorption_percent": 9.7}, "structure": {"cell": {"a": 6.848, "c": 12.58}, "sites": [["Li", "2c", "1/3", "2/3", 0.25], ["Pb", "2b", 0, 0, 0], ["U", "2d", "2/3", "1/3", 0.25], ["Cl", "12i", 0.0194, 0.3605, 0.1306]], "relaxed_in": "r²SCAN+U (U = 1 eV on uranium)", "starting_structure": "a calculated one from the Alexandria database"}, "ground_state": {"method": "r²SCAN+U", "program": "dft", "energy_above_hull_meV_per_atom": 53, "magnetic_order": "ferromagnetic", "kind_of_order_is_decided_in_this_method": false}, "notes_on_the_results": {"notes": ["Spin–orbit coupling takes much of r²SCAN+U's gap, so this spectrum, which lacks it, may be far from the real one.", "Every transition is moved up by 0.56 eV, which makes the least direct gap 2.60 eV, as in HSE06. That is also its band gap, to within 0.02 eV.", "The transition across r²SCAN+U's least direct gap, at M, is weak: its Kane energy 2|p|²/m is 0.07 eV, as a mean over polarisations (0.11 across c and 0.00 along c). The first transition at that point whose mean Kane energy is 1 eV or more lies 2.89 eV higher.", "Up to 10 eV, the mean ε₂, smoothed by 0.1 eV, has peaks of 1.2 at 2.9 eV, 0.54 at 3.7 eV, 4.2 at 5.8 eV and 5.8 at 6.7 eV.", "The mean index rises by 0.1385 from 656 to 486 nm, for an Abbe number of 7.1, which doesn't count, since the crystal absorbs at or near those wavelengths.", "Sunlight (AM1.5G) offers 5.1 mA/cm² above the band gap of 2.59 eV, of which a film 500 nm thick on a mirror, with no reflection at its front, absorbs 4.6. With only the radiative loss of a perfect absorber with that gap, a film's efficiency would be 9.7%.", "The remaining notes are on the crystal's structure and ground state.", "The magnetic order is undecided, since the lowest states are too close to rank with confidence.", "The gap depends on the order: in r²SCAN+U and on the same k-points, another state, with opposed spins and no net moment, has a gap that is 0.12 eV wider."]}, "run_times": {"this_property": ["HSE06 single point with band energies (18 atoms, 18 k-points, bands at 2 k-points, spin-polarised): 5.2 min on 16 vCPUs (Intel Xeon).", "HSE06 single point with band energies (18 atoms, 18 k-points, bands at 2 k-points, spin-polarised): 2.4 min on 32 vCPUs (Intel Xeon).", "PBEsol+U single point, 5 runs (18 atoms, 12 k-points, spin-polarised): 24 s to 8.0 min each on 4 vCPUs (Intel Xeon), summing to 20 min.", "PBEsol+U search for the lowest filling of the orbitals (18 atoms, 12 k-points, spin-polarised, light settings): 17 min on 4 vCPUs (Intel Xeon).", "r²SCAN+U single point with independent-particle optics, 2 runs (18 atoms, 75 k-points, spin-polarised): 58 s (1 k-point for the optics, 58 empty bands) and 8.3 min (115 empty bands, k·p interpolation between the k-points) on 16 vCPUs (Intel Xeon).", "Together these used 7.6 vCPU-hours."]}}